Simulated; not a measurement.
{"formula": "Mg3FeO4", "space_group": "P2_1/m", "property": "effective masses", "method": {"name": "r²SCAN+U without spin–orbit coupling or phonons, as the bare bands' conductivity masses, averaged over each edge's carriers at 300 K", "program": "The DFT code and BoltzTraP2 26.3.1"}, "notes": ["A carrier's mass is the harmonic mean over directions.", "The distance to the next band is the least at one k-point, among the states within 0.1 eV of the edge.", "The moments are held in their order, which a real crystal may have lost at 300 K. Another order, even of nearly the same energy, can halve or double a heavy mass.", "Values are capped at 50 mₑ. A heavier mass is only rough, and the interpolation's noise can make it far too light.", "These masses can depend strongly on the U, and with the same U two codes differed by a quarter in one of our tests. Real carriers in such a crystal may hop as small polarons, which are left out.", "The remaining notes are on the crystal's structure and ground state.", "The crystal's structure is within 0.1 Å of space group C2/m.", "In our tests on oxides, the gap in r²SCAN with a U missed measured ones by 0.5 eV on average, and was about as often too wide as too narrow.", "r²SCAN+U can choose the wrong magnetic order, or give one to a crystal that really has none.", "With a U, an order of the d orbitals can distort a crystal far more than it really does."], "caution": "Some of these results are doubtful; see the notes after them.", "values": {"electron_mass_mₑ": 11, "electron_masses_by_direction_mₑ": {"along b": 3.8, "along a": "over 50", "normal to the ab plane": "over 50"}, "electron_density_of_states_mass_mₑ": 12, "effective_density_of_conduction_states_at_300_K_per_cm3": 1e+21, "distance_to_the_next_conduction_band_of_its_spin_eV": 0.01, "hole_mass_mₑ": 5.0, "hole_masses_by_direction_mₑ": {"along b": 1.7, "at 7° from a": "over 50", "at 7° from the normal to the ab plane": "over 50"}, "hole_density_of_states_mass_mₑ": 12, "effective_density_of_valence_states_at_300_K_per_cm3": 1.1e+21, "distance_to_the_next_valence_band_of_its_spin_eV": 0.0}, "structure": {"cell": {"a": 5.155, "b": 3.009, "c": 10.059, "beta": 101.44}, "sites": [["Mg", "2e", 0.0096, 0.25, 0.2461], ["Mg", "2e", 0.2498, 0.25, 0.0001], ["Mg", "2e", 0.4898, 0.25, 0.7544], ["Fe", "2e", 0.7477, 0.25, 0.5002], ["O", "2e", 0.1073, 0.25, 0.6338], ["O", "2e", 0.3923, 0.25, 0.3652], ["O", "2e", 0.6304, 0.25, 0.1228], ["O", "2e", 0.8697, 0.25, 0.8771]], "relaxed_in": "r²SCAN+U (U = 2.5 eV on Fe)", "starting_structure": "a calculated one from the Materials Project"}, "ground_state": {"method": "r²SCAN+U", "program": "dft", "energy_above_hull_meV_per_atom": 12, "magnetic_order": "antiferromagnetic"}, "notes_on_the_results": {"notes": ["Electrons: 3.77 mₑ along b, 160 along a and 1600 normal to the ab plane, with a harmonic mean of 11.0. Their density-of-states mass, with all bands and valleys, is 11.9 mₑ. At the edge's own wavevector, the next band of its spin lies 0.02 eV higher. Among the states within 0.1 eV of the edge, that vertical distance falls to about 0.01 eV.", "Holes: 1.66 mₑ along b, 4900 at 7° from a and 9200 at 7° from the normal to the ab plane, with a harmonic mean of 4.98. Their density-of-states mass, with all bands and valleys, is 12.2 mₑ. Two bands of one spin meet at the edge.", "The magnetic cell is twice as large as the crystal's primitive cell. That folds the bands, so the next band can be the same one, brought from another wavevector.", "The remaining notes are on the crystal's structure and ground state.", "The crystal's relaxation began in space group C2/m with 8 atoms in the primitive cell, and didn't keep that symmetry.", "The lowest calculated mixture of competing phases rests on the fitted energy of Fe, with which that metal's compounds are usually off by 0.1 eV for each of its atoms, and seldom by over 0.3. Alloys and other metal-rich compounds of Fe are left out in r²SCAN+U, and one of them might lower the mixture."], "on_the_method": {"known_error": "We have no test on magnets or on bands as narrow as its electrons' and holes', whose masses depend strongly on the functional and the U, and whose real carriers often hop as small polarons."}}, "run_times": {"this_property": ["r²SCAN+U single point with band energies, 6 runs (32 atoms, 156 k-points, spin-polarised): from 54 s (bands at 1 k-point) to 3.0 min (bands at 320 k-points) on 16 vCPUs (AMD EPYC), summing to 9.9 min.", "BoltzTraP2, band interpolation and Boltzmann transport (32 atoms, 8 bands, 605 irreducible k-points): 7 s on 4 vCPUs (AMD EPYC).", "Together these used 2.6 vCPU-hours."]}}